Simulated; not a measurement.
{"formula": "SrSmCuTe3", "space_group": "Cmcm", "property": "relaxed structure and formation energy", "method": {"name": "r²SCAN+rVV10", "program": "our DFT code"}, "notes": ["A learned potential took the relaxation's first steps, and DFT finished it. No distortion of lower symmetry was looked for, except any that an order of spins or orbitals brings, so the crystal may be unstable against one.", "The values with spin–orbit coupling rest on a further run, with no atom moved. All the others leave it out. In our tests on six compounds, our DFT code and VASP differed by 0.01 eV per atom on average in the coupling's effect on the formation energy.", "The hull is built from a list of measured and predicted phases of these elements, in the same method. Most of those were relaxed by a learned potential and then loosely by DFT, which in a few left the potential's cell as it was.", "A label such as Te1 counts that element's sites, in the structure's order.", "Sm is calculated as trivalent, with its 4f electrons held in the core, so their moment and levels are left out. Its PAW file is pslibrary's, regenerated with an added f projector that was set by agreement with VASP.", "Holding 4f in the core leaves false steps in formation energy from one lanthanide to the next. The energy above the hull mostly cancels these steps. A frozen 4f shell overstates the lanthanides' contraction. In our r²SCAN tests against measured cells, insulators' volumes were typically 2% too large with Pr or Nd and 1 to 2% too small with Dy to Tm, against 0.5% too large with Y, La or Lu. Sm's empty 4f level may really lie below the conduction band, and narrow the gap.", "r²SCAN+rVV10 puts Cu's and Ag's filled d levels too high, so such a compound's gap is typically 0.6 to 1.1 eV too narrow, and can close.", "With spin–orbit coupling a gap in r²SCAN+rVV10 is usually too narrow, so it needn't be nearer the real one than the gap without.", "Its values with spin–orbit coupling are our DFT code's without it, plus the changes that VASP finds in r²SCAN, since our DFT code can't add it with our PAW files that hold 4f electrons in the core."], "caution": "Some of these results are doubtful; see the notes after them.", "values": {"formation_energy_eV_per_atom": -1.422, "energy_above_hull_meV_per_atom": 0, "band_gap_eV": 0.77, "gap_is_direct": false, "least_direct_gap_eV": 1.05, "density_g_per_cm3": 6.3, "volume_Å3_per_atom": 30.08, "magnetic_order_without_4f_moments": "none", "formation_energy_with_spin_orbit_eV_per_atom": -1.409, "band_gap_with_spin_orbit_eV": 0.56, "least_direct_gap_with_spin_orbit_eV": 0.88, "dimensions_of_bonding": 3, "is_polar": false, "nearest_neighbours_Å": {"Cu–Te": 2.64, "Sm–Te": 3.09, "Sr–Te": 3.33}, "neighbours": {"Sr": "8 Te (2 at 3.33, 4 at 3.36 and 2 at 4.00 Å) and 2 Cu at 3.82 Å [1 more Te at 4.71 Å]", "Sm": "6 Te (2 at 3.09 and 4 at 3.11 Å) [SmTe₆ octahedron]", "Cu": "4 Te (2 at 2.64 and 2 at 2.68 Å) [CuTe₄ tetrahedron, angles 103 to 111°]", "Te1": "2 Cu at 2.68 Å (109° apart), 2 Sm at 3.09 Å and 2 Sr at 3.33 Å", "Te2": "1 Cu at 2.64 Å, 2 Sm at 3.11 Å and 3 Sr (2 at 3.36 and 1 at 4.00 Å)"}, "shortest_distances_of_other_pairs_Å": {"Sm–Cu": 3.62}, "lowest_mixture_of_other_formulas": [{"formula": "Sm10Te19", "space_group": "P4_2/n", "share_of_atoms": 0.483, "formation_energy_eV_per_atom": -1.522, "structure_is_by_analogy": true}, {"formula": "SrTe", "space_group": "Fm-3m", "share_of_atoms": 0.333, "formation_energy_eV_per_atom": -2.04, "structure_is_from": "the Materials Project"}, {"formula": "Cu", "share_of_atoms": 0.138}, {"formula": "Cu7Te4", "space_group": "P-3m1", "share_of_atoms": 0.046, "formation_energy_eV_per_atom": -0.071, "structure_is_from": "OQMD"}], "energy_above_that_mixture_meV_per_atom": -4}, "structure": {"cell": {"a": 4.355, "b": 14.455, "c": 11.468}, "sites": [["Sr", "4c", 0, 0.2467, 0.25], ["Sm", "4a", 0, 0, 0], ["Cu", "4c", 0, 0.5292, 0.25], ["Te", "4c", 0, 0.9208, 0.25], ["Te", "8f", 0, 0.3572, 0.5699]], "relaxed_in": "r²SCAN+rVV10", "before_relaxation": {"source": "a calculated one, made by putting other elements into a structure from the Materials Project or the Crystallography Open Database and relaxing it with the learned potential PET-OMat", "space_group": "Cmcm", "cell": {"a": 4.376, "b": 14.624, "c": 11.565}, "sites": [["Sr", "4c", 0, 0.2447, 0.25], ["Sm", "4a", 0, 0, 0], ["Cu", "4c", 0, 0.5293, 0.25], ["Te", "4c", 0, 0.9202, 0.25], ["Te", "8f", 0, 0.3578, 0.57]]}}, "notes_on_the_results": {"notes": ["Through its 8 Te, Sr shares faces with 2 Sr, edges with 4 Sr, 6 Sm and 3 Cu, and corners with 4 Sm and 4 Cu. Through its 6 Te, Sm shares edges with 6 Sr, 2 Sm and 4 Cu, and corners with 4 Sr and 2 Sm (Sm–Te–Sm 136°). Through its 4 Te, Cu shares edges with 3 Sr and 4 Sm, and corners with 4 Sr and 2 Cu (Cu–Te–Cu 109°).", "The formation energy is relative to fcc Sr (ferromagnetic in r²SCAN+rVV10, unlike the real metal; the moments lower that metal by about 8 meV per Sr atom), rhombohedral Sm, fcc Cu and trigonal Te.", "Another structure of this formula, one from OQMD in space group Pnma, lies 1 meV per atom below the crystal, which counts as a tie, and has nearly the same volume.", "No moments survive from a start with parallel spins.", "The band gap is indirect, from Γ to the zone-boundary point k = (0, 1, 0). The least direct gap lies at the zone-boundary point k = (0, 1, 0). Here k is in the reciprocal axes of the conventional cell.", "In VASP's r²SCAN, the gap with spin–orbit coupling is 0.58 eV, against 0.79 eV without it. Its band edges weren't searched for again with spin–orbit coupling, so its gap with that may be too wide."], "on_the_method": {"known_error": "On compounds with a large volume per atom in our tests, it missed measured formation enthalpies by 0.06 eV per atom and volumes by 1.7% on average. Its competing phases and elements may have used any of our builds. Put on one zero, their energies agreed within 0.13 meV per atom in nine of ten, but about one magnetic run in fifty ended in another state."}}, "run_times": {"relaxation_and_ground_state": ["The learned potential PET-OMat, first guess at the structure, which DFT may not use (12 atoms): 8 s on 4 vCPUs (AMD EPYC).", "Our DFT code, r²SCAN+rVV10 single point, 3 runs (12 atoms): from 14 s (120 k-points) to 17 s (160 k-points) on 4 vCPUs, summing to 47 s.", "Our DFT code, r²SCAN+rVV10 relaxation (12 atoms, 81 k-points, 4 steps): 16 s on 4 vCPUs (AMD EPYC 9R45).", "Our DFT code, r²SCAN+rVV10 single point with band energies (12 atoms, 80 k-points, bands at 84 k-points): 3 s on one H100 GPU.", "Our DFT code, r²SCAN+rVV10 single point with band energies (12 atoms, 80 k-points, bands at 8 k-points): 19 s on 4 vCPUs (Intel Xeon 6975P-C)."]}}